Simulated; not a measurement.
{"formula": "Ba2Mg2As3", "space_group": "C2/m", "property": "band gap under pressure", "method": {"name": "r²SCAN+rVV10, from cells of slightly less and more volume with the shape and atoms relaxed, at 0 K", "program": "dft", "known_error": "In our tests of r²SCAN on nine mostly stiff crystals without moments, the gap's dE/d ln V was on average 1.0 eV from the measured one and its dE/dP 7 meV per GPa, though a soft crystal's error per GPa can be many times that."}, "caution": "Some of these results are doubtful; see the notes after them.", "values": {"gap_slope_with_pressure_meV_per_GPa": -7.9, "gap_slope_with_log_volume_eV": 0.37, "least_direct_gap_slope_with_log_volume_eV": 0.13, "hydrostatic_bulk_modulus_GPa": 46.5}, "structure": {"cell": {"a": 17.202, "b": 4.517, "c": 12.689, "beta": 126.27}, "sites": [["Ba", "4i", 0.113, 0, 0.4607], ["Ba", "4i", 0.2294, 0, 0.8311], ["Mg", "4i", 0.0856, 0, 0.1509], ["Mg", "4i", 0.4642, 0, 0.1825], ["As", "4i", 0.109, 0, 0.9583], ["As", "4i", 0.3507, 0, 0.7058], ["As", "4i", 0.4325, 0, 0.3802]], "relaxed_in": "r²SCAN+rVV10", "starting_structure": "a calculated one, made by putting other elements into a structure from the Materials Project or the Crystallography Open Database and relaxing it with the learned potential PET-OMat"}, "ground_state": {"method": "r²SCAN+rVV10", "program": "dft", "energy_above_hull_meV_per_atom": 8, "band_gap_eV": 0.57, "magnetic_order": "none"}, "notes_on_the_results": {"notes": ["With 2% less and more volume (steps of 0.02 in ln V), and the shape and atoms relaxed, the pressure changes by +0.97 and −0.89 GPa, which is a bulk modulus of 46.5 GPa. Each 1% of volume changes a by 0.31%, b by 0.31% and c by 0.34%, and the angles too.", "The r²SCAN+rVV10 gap changes by −8 meV when squeezed and by +7 meV when stretched, so dE/d ln V is 0.37 eV and dE/dP is −7.9 meV per GPa.", "The least direct gap changes by −3 meV when squeezed and by +2 meV when stretched, so its dE/d ln V is 0.13 eV and its dE/dP is −2.7 meV per GPa.", "A slope of under 1 eV in the volume is within the method's error, so even its sign is unsure.", "The remaining notes are on the crystal's structure and ground state.", "At its size, the gap in r²SCAN+rVV10 is typically 20 to 40% too narrow, by our tests, and can be under half the real one."]}, "run_times": {"this_property": ["r²SCAN+rVV10 relaxation in a fixed cell, 7 runs (14 atoms, 108 k-points): from 12 s to 36 s (both of those: 4 steps) on 16 vCPUs, summing to 2.7 min.", "r²SCAN+rVV10 single point with band energies, 3 runs (14 atoms, 81 k-points): from 6 s (bands at 43 k-points) to 14 s (bands at 41 k-points) on 16 vCPUs, summing to 27 s.", "Together these used 50 vCPU-minutes."]}}